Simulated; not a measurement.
{"formula": "Mn3PdPt4", "space_group": "Cmmm", "property": "magnetic ground state among collinear orders", "method": {"name": "r²SCAN", "program": "dft", "known_error": "On metals of V to Ni other than oxides and halides in our tests, it told rightly whether a magnet has a net moment or is an antiferromagnet in 82 of 96, made strong magnets' net moments 14% too large on average, and gave moments to 13 of 22 that have no magnetic order. Its competing phases and elements may have used any of our builds. Put on one zero, their energies agreed within 0.13 meV per atom in nine of ten, but about one magnetic run in fifty ended in another state."}, "notes": ["The moments are spins alone, and a site's is that within a sphere whose radius is about 0.4 of its atom's shortest bond.", "A label such as Mn1 counts that element's sites, in the structure's order.", "The values with spin–orbit coupling rest on a further run, with no atom moved and the spins started along c. All the others leave it out.", "Moments that are too large can reverse the polarisation's sign, as they do in iron.", "In our tests r²SCAN made most magnetic metals' net moments too large, a few by over half. A weak moment can be several times too large, and even a large one may not be real.", "r²SCAN's large moments on Mn made several metals' volumes over 5% too large in our tests."], "caution": "Some of these results are doubtful; see the notes after them.", "values": {"magnetic_order": "ferrimagnetic", "kind_of_order_is_decided_in_this_method": true, "net_moment_μB_per_formula_unit": 4.23, "magnetisation_T": 0.42, "site_moments_μB": {"Mn1": -4.04, "Mn2": 4.06, "Pd": 0.13, "Pt2": 0.04}, "spin_polarisation_at_fermi_level_percent": -26, "with_spin_orbit": {"sizes_of_spin_moments_μB": {"Mn": 4.04}, "net_spin_moment_μB_per_formula_unit": 4.27}, "without_it_on_the_same_k_points": {"sizes_of_spin_moments_μB": {"Mn": 4.06}, "net_spin_moment_μB_per_formula_unit": 4.27}, "list_of_orders": [{"order": "the ground state's order (spins opposed in all of the Mn1–Mn2 pairs at 2.95 Å, none of the Mn2–Mn2 pairs at 3.68 Å and none at 3.75 Å)", "energy_meV_per_magnetic_atom": -106}, {"order": "spins opposed in half of the Mn1–Mn2 pairs at 2.95 Å, all of the Mn2–Mn2 pairs at 3.68 Å and none at 3.75 Å", "energy_meV_per_magnetic_atom": -79}, {"order": "spins opposed in all of the Mn1–Mn2 pairs at 2.95 Å, all of the Mn2–Mn2 pairs at 3.68 Å and half at 3.75 Å", "energy_meV_per_magnetic_atom": -73}, {"order": "parallel spins", "energy_meV_per_magnetic_atom": 0}]}, "structure": {"cell": {"a": 7.631, "b": 7.876, "c": 3.941}, "sites": [["Mn", "2a", 0, 0, 0], ["Mn", "4j", 0, 0.261, 0.5], ["Pd", "2b", 0.5, 0, 0], ["Pt", "4e", 0.25, 0.25, 0], ["Pt", "4h", 0.2371, 0, 0.5]], "relaxed_in": "r²SCAN", "starting_structure": "a calculated one from the Open Quantum Materials Database"}, "ground_state": {"method": "r²SCAN", "program": "dft", "energy_above_hull_meV_per_atom": 0}, "notes_on_the_results": {"notes": ["By their coarse meshes of k-points, the list's energies can be several meV off.", "The polarisation is averaged over about 0.1 eV, and is negative since it favours the minority spin.", "Spins are opposed in all of the Mn1–Mn2 pairs at 2.85 Å and in none of the Mn2–Mn2 pairs at 3.76 Å.", "This is the lowest state found from 13 collinear starts. The list's distances and energies, per Mn, are from rougher runs with fewer k-points, on the structure relaxed from parallel spins. With the two compared states relaxed and with the full k-points, this state lies 128 meV per Mn below parallel spins. The list leaves out further states, from −65 up."]}}